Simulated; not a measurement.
{"formula": "CaScPt2Ga4", "space_group": "Amm2", "property": "electric field gradients and quadrupole couplings", "method": {"name": "r²SCAN", "program": "dft", "known_error": "These runs use's own PAW data, which differ from the ground state's."}, "notes": ["The gradients are for atoms at rest. Vzz is the tensor's principal value of largest size. A coupling is the size of eQVzz/h, for the isotope's tabulated quadrupole moment Q (Stone, IAEA, INDC(NDS)-0833, 2021). A site's number counts its element's sites in the structure's order.", "Spin–orbit coupling is left out, which can move the gradients at and beside Pt. In our tests it moved some heavy elements' by next to nothing, and Bi's in Bi₂Se₃ by over half."], "caution": "Some of these results are doubtful; see the notes after them.", "values": {"sites": {"Ca": {"Vzz_1e21_V_per_m2": -2.66, "asymmetry": 0.99, "isotope": "43Ca", "quadrupole_coupling_size_MHz": 2.62, "highest_NQR_line_MHz": 0.503}, "Sc": {"Vzz_1e21_V_per_m2": 3.1, "asymmetry": 0.94, "isotope": "45Sc", "quadrupole_coupling_size_MHz": 16.5, "highest_NQR_line_MHz": 3.2}, "Pt1": {"Vzz_1e21_V_per_m2": -8.36, "asymmetry": 0.1, "Vzz_axis": "along b"}, "Pt2": {"Vzz_1e21_V_per_m2": 15.2, "asymmetry": 0.4, "Vzz_axis": "along a"}, "Ga1": {"Vzz_1e21_V_per_m2": 3.88, "asymmetry": 0.0, "isotope": "69Ga", "quadrupole_coupling_size_MHz": 16.0, "highest_NQR_line_MHz": 8.02}, "Ga2": {"Vzz_1e21_V_per_m2": 4.26, "asymmetry": 0.13, "isotope": "69Ga", "quadrupole_coupling_size_MHz": 17.6, "highest_NQR_line_MHz": 8.84}}}, "structure": {"cell": {"a": 6.671, "b": 4.281, "c": 9.938}, "sites": [["Ca", "2a", 0, 0, 0], ["Sc", "2b", 0.5, 0, 0.1657], ["Pt", "2a", 0, 0, 0.2863], ["Pt", "2b", 0.5, 0, 0.8783], ["Ga", "4c", 0.2027, 0, 0.7123], ["Ga", "4c", 0.3061, 0, 0.4481]], "relaxed_in": "r²SCAN", "starting_structure": "a calculated one from the Open Quantum Materials Database"}, "ground_state": {"method": "r²SCAN", "program": "dft", "energy_above_hull_meV_per_atom": 21, "magnetic_order": "none"}, "notes_on_the_results": {"notes": ["By Löwdin's projections in the DFT code, Pt1's d orbitals hold 8.99 electrons, and dxy + dx²−y² − (dxz + dyz)/2 − dz² is −0.02, with z along the axis of Vzz; Pt2's d orbitals hold 8.97 electrons, and dxy + dx²−y² − (dxz + dyz)/2 − dz² is −0.01, with z along the axis of Vzz. These counts move charge from anions to cations, so they compare only between sites with like neighbours, and to about 0.03 electron. A positive imbalance makes Vzz more positive, but uneven p orbitals, which aren't counted, often outweigh it.", "The gradient at Pt1 and Pt2 is what is left of large parts that cancel.", "At Ca, Sc, Ga1 and Ga2, a coarser mesh of k-points may change the gradient by up to a quarter, or by 0.04 × 10²¹ V/m² where it is small.", "We haven't compared a gradient at Pt1 and Pt2 with measurement, so the known error doesn't cover it.", "Where the asymmetry is near 1, Vzz's sign and axis say little."]}, "run_times": {"this_property": ["r²SCAN single point with electric field gradients (8 atoms, 2,880 k-points): 2.2 min on 4 vCPUs (Intel Xeon).", "r²SCAN single point with electric field gradients on a coarser k-mesh as a check (8 atoms, 1,350 k-points): 55 s on 4 vCPUs (Intel Xeon).", "r²SCAN single point (8 atoms, 600 k-points): 66 s on 4 vCPUs (AMD EPYC).", "Together these used 17 vCPU-minutes."]}}